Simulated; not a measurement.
{"formula": "GeWO4", "space_group": "C2/c", "property": "band gap", "method": {"name": "HSE06, without phonons or spin–orbit coupling, but for the values that name the coupling", "program": "dft", "known_error": "In our tests on 25 oxides of early transition metals to which it gave 2 to 4 eV, HSE06 missed the measured gap, mostly an edge of absorption, by 0.4 eV on average, and was usually too wide."}, "notes": ["HSE06's band edges were sought on its k-mesh, at points where the ground state's bands lie at or near their edges, and where its own levels pointed to a narrower gap. So a place that symmetry doesn't fix is usually taken from those bands, and is only rough.", "Coordinates of k are in the reciprocal axes of the conventional cell."], "values": {"band_gap_eV": 2.6, "gap_type": "indirect", "valence_top_at": "zone-boundary point k = (1, 0, 0)", "conduction_bottom_at": "near k = (0, 0.4, 0)", "least_direct_gap_eV": 2.65, "least_direct_gap_at": "zone-boundary point k = (0.5, 0.5, 0)", "band_gap_with_spin_orbit_eV": 2.57}, "structure": {"cell": {"a": 11.305, "b": 5.8, "c": 5.032, "beta": 112.15}, "sites": [["Ge", "4c", 0.25, 0.25, 0], ["W", "4e", 0, 0.1855, 0.25], ["O", "8f", 0.0994, 0.0929, 0.6368], ["O", "8f", 0.1183, 0.3739, 0.2176]], "relaxed_in": "r²SCAN+U (U = 3 eV on W)", "starting_structure": "a calculated one from the Open Quantum Materials Database"}, "ground_state": {"method": "r²SCAN+U", "program": "dft", "energy_above_hull_meV_per_atom": 239, "band_gap_eV": 1.96, "band_gap_with_spin_orbit_eV": 1.9, "magnetic_order": "none"}, "notes_on_the_results": {"notes": ["The gap with spin–orbit coupling is HSE06's, less the 0.03 eV that the coupling takes from the gap in r²SCAN on this structure.", "The remaining notes are on the crystal's structure and ground state.", "Another structure of this formula, one from the Materials Project in space group Pnna, lies 159 meV per atom below the crystal."]}, "run_times": {"this_property": ["HSE06 single point with band energies (12 atoms, 60 k-points, bands at 4 k-points): 14 s on 16 vCPUs (AMD EPYC).", "r²SCAN single point, 2 runs (12 atoms): 6 s (60 k-points) and 21 s (256 k-points) on 4 vCPUs (AMD EPYC).", "r²SCAN single point with band energies (12 atoms, 60 k-points, bands at 112 k-points): 11 s on 16 vCPUs (AMD EPYC).", "r²SCAN single point with band energies, 2 runs (12 atoms, 60 k-points): 8 s (bands at 17 k-points) and 12 s (bands at 38 k-points) on 4 vCPUs (AMD EPYC).", "r²SCAN+SOC single point with band energies (12 atoms, 60 k-points, with a search for the band edges over many further k-points): 11 s on 16 vCPUs (AMD EPYC).", "Together these used 13 vCPU-minutes.", "Of these, the runs added for a hybrid functional (methods run: HSE06) used 3.7 vCPU-minutes.", "Of these, the runs added for a study of the band edges with spin–orbit coupling (methods run: r²SCAN, r²SCAN+SOC) used 9.0 vCPU-minutes.", "A calculation may also rest on runs that weren't added for it."]}}